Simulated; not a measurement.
{"formula": "Ca3TeO6", "space_group": "R-3", "property": "spin–orbit splittings at the band edges", "method": {"name": "r²SCAN with spin–orbit coupling", "program": "dft", "known_error": "In our tests on 11 semiconductors with no atom heavier than tellurium, r²SCAN's split-off energies were typically 5% under the measured ones (in Carrier and Wei, arXiv:cond-mat/0403409), while its gaps are usually too narrow, and its spin splittings have had only one test against measurement (Sakano et al., arXiv:1205.3005)."}, "notes": ["The bands, and so the gap, were made self-consistent with spin–orbit coupling, with no atom moved.", "The crystal has an inversion, which with time reversal keeps every level twofold, so no band's spins are split.", "Coordinates of k are in the reciprocal axes of the conventional cell.", "The remaining notes are on the crystal's structure and ground state.", "The gap in r²SCAN is typically 20 to 30% too narrow, by our tests."], "structure": {"cell": {"a": 9.392, "c": 11.05}, "sites": [["Ca", "18f", 0.0389, 0.2684, 0.2085], ["Te", "3a", 0, 0, 0], ["Te", "3b", 0, 0, 0.5], ["O", "18f", 0.0262, 0.1767, 0.8955], ["O", "18f", 0.0287, 0.1863, 0.4047]], "relaxed_in": "r²SCAN", "starting_structure": "a calculated one from the Open Quantum Materials Database"}, "values": {"r²SCAN_gap_without_the_coupling_eV": 3.83, "r²SCAN_gap_with_the_coupling_eV": 3.84, "valence_top_at": "near k = (0.51, 0.49, 0.01)", "conduction_bottom_at": "Γ", "valence_spin_splitting_meV": 0, "valence_spin_splitting_coefficient_α_eV_Å": 0, "conduction_spin_splitting_meV": 0, "conduction_spin_splitting_coefficient_α_eV_Å": 0}, "ground_state": {"method": "r²SCAN", "program": "dft", "energy_above_hull_meV_per_atom": 0, "magnetic_order": "none"}, "notes_on_the_results": {"notes": ["Without the coupling, neither edge is a threefold level that lies clear of the other bands, so no split-off energy is given."]}, "run_times": {"this_property": ["r²SCAN+SOC single point with band energies (20 atoms, 32 k-points, with a search for the band edges over many further k-points): 11 s on 16 vCPUs (AMD EPYC)."]}}